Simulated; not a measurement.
{"film": "amorphous Ga–Zn oxide (Ga:Zn = 1:5)", "defect": "an oxygen vacancy", "method": "Plane-wave PAW DFT in VASP 6.6.1, with the potentials In_d, Ga_d_GW, Zn, O and H, at 450 eV, in a periodic amorphous cell of about 72 metal atoms, made self-consistent at the one k-point (¼, ¼, ¼). Each run begins with a rough one in PBEsol, which in a charged cell gives a BRMIX warning, as it starts from neutral atoms. Every run is a single point at a structure that r²SCAN relaxed in our DFT code, in a cell that a learned potential had quenched. A defect's structure is a minimum from a search about one site. It needn't be the lowest there, nor its charge the stable one. The cell has one defect for about 100 O, and a uniform background cancels any charge. Its O are matched to the perfect film's by the least movement, which also names any vacant site, and a distance from the defect is from the nearest of that site and its H. r²SCAN and LAK are meta-GGAs, and HSE06 is a screened hybrid. A quadrupole coupling, as NMR sees it, is C_Q = eQV_zz/h, where V_zz is the largest principal value in size of the electric field gradient at the nucleus, with the atoms at rest and no spin. η is that tensor's asymmetry, from 0 to 1, and near 1 the sign of C_Q means little. Q is 2.85783 for ²H, −25.58 for ¹⁷O, 772 for ¹¹⁵In, 107 for ⁷¹Ga and 122 for ⁶⁷Zn, in mb (Pyykkö, Mol. Phys. 116, 1328, 2018), the last good to 8%. The cores are frozen, so their polarisation is left out. The atoms described are any H, any hydroxyl's O, the nearest metal to any H on metal and, where electrons are trapped, the nearby metal or pair of metals whose spheres gain most s electrons in r²SCAN. Beside an H, those must also match the metals that hold the electrons in our DFT code. If that leaves no O or no metal, the most changed one is added, which is that within 4 Å whose 1s level the defect moves most, up or down. In, Ga and Zn count as bonded to O within 2.65, 2.35 and 2.5 Å, and to H within 2.45, 2.2 and 2.25, and H to O within 1.3.", "film's_making": "The film is modelled by 7 cubic, periodic and stoichiometric cells of 150 atoms, with no surface and no hydrogen of their own. A learned potential cooled each from a melt, at 30 K/ps from 1,900 to 700 K, at no pressure. Most compositions were cooled more slowly, but those like this one then tend to crystallise. 1 more of this film's cells was dropped for beginning to crystallise. r²SCAN relaxed the cells to zero pressure, though a cube keeps a shear stress of about 1 GPa, and aged them: it put a vacancy (neutral, and +2) or a proton at each O, or a hydride beside each metal atom, relaxed, undid that and relaxed again, and kept any form that was over 0.04 eV lower with no O–O or metal–metal bond. A wider search can still find lower ones. A sputtered or ALD film isn't made so, and its structure may differ.", "known_errors": "Against PySCF's r²SCAN with all electrons in 11 small molecules, the gradients at In, Ga and Zn were on average 10 to 12% too small with the usual potentials, and 2 to 4% with semicore ones, which free the next s and p shells. With either they were about 4% too small at O, and 3% too large at H. In four cells of amorphous InGaZnO₄, semicore potentials raised In's by 10%, Ga's by 9% and Zn's by 4%. No value here is corrected for that. In five defects' cells with the usual potentials, a cutoff of 600 eV or four k-points moved an element's in r²SCAN by under 1% on average. No larger cell was tried, and no second code has repeated a film.", "lab_check": "Against seven measured couplings of Zn, Ga and O in crystalline oxides and hydroxides, r²SCAN's median miss was 20%, which misses our bar of 15%, LAK's 20% and HSE06's 18%. r²SCAN's were 20 to 26% too small at three Ga, 43% at the one Zn, and up to 17% too large at three O. With semicore potentials, which we tried afterwards, its median miss was 18%. We found none at In or H, or in a film.", "series": "Quadrupole couplings: oxygen vacancies in amorphous Ga–Zn oxide (Ga:Zn = 1:5)", "cell": {"name": "cell 6, site 100", "atoms_with_no_defect": "Ga12 Zn60 O78", "side_Å": 12.24, "film's_density_g/cm³": 5.27}, "charge": "+2", "metals_about_the_vacant_site_in_the_perfect_film": "GaZn2", "atoms_within_4_Å_of_the_defect_or_described_below,_by_their_numbers_in_this_cell,_xyz_in_Å": "the vacant site: 0.00 0.00 0.00; Zn 30: 1.58 1.26 0.04; O 99: 2.29 -0.55 0.17; O 100: 0.10 2.51 -0.64; Zn 25: -2.65 0.12 0.22; Ga 5: 1.51 -2.01 0.98; Zn 46: -0.77 -2.29 -1.44; O 132: 0.59 -1.25 2.46; Zn 37: 0.39 0.75 2.87; O 142: 0.81 -2.87 -0.56; O 124: -2.45 -1.46 -1.07; Ga 3: -1.59 2.36 -1.32; O 73: -2.47 -1.38 1.51; O 139: -1.59 1.10 -2.60; O 112: 2.02 1.62 2.03; O 148: -2.67 1.97 0.15; O 101: -1.53 1.25 2.82; Zn 51: 1.14 2.27 -2.59; Zn 47: -1.10 -2.34 2.55; O 145: 2.62 2.19 -1.33; Zn 33: -2.40 -0.60 -2.86; Zn 21: 0.96 -0.86 -3.55; O 108: -0.76 -1.63 -3.40", "about_this_form": ["The film doesn't go back once this defect is undone, so its changes include a lasting rearrangement."], "nuclei": [{"nucleus": "¹⁷O of atom 99", "is": "the most changed O within 4 Å", "neighbours_(and_how_many_O_each_metal_has)": "Ga at 1.85 Å (4 O), Zn at 1.94 Å (4 O), Zn at 1.99 Å (4 O)", "from_the_defect_Å": 2.36, "in_the_perfect_film": "Ga at 1.83 Å (4 O), Zn at 1.99 Å (4 O), Zn at 2.02 Å (4 O), Zn at 2.27 Å (5 O)", "moved_from_there_Å": 0.43, "in_the_perfect_film_in_r²SCAN": {"C_Q_MHz": -3.83, "η": 0.47}, "C_Q_MHz": {"r²SCAN": 5.46, "LAK": 5.18, "HSE06": 5.62}, "η": {"r²SCAN": 0.46, "LAK": 0.46, "HSE06": 0.47}}, {"nucleus": "⁶⁷Zn of atom 25", "is": "the most changed metal within 4 Å", "neighbours": "O at 1.86, 1.98, 2.05 and 2.12 Å; nearest metal Ga at 2.50 Å", "from_the_defect_Å": 2.67, "in_the_perfect_film": "O at 1.90, 1.95, 1.98 and 2.14 Å; nearest metal Ga at 2.76 Å", "moved_from_there_Å": 0.78, "in_the_perfect_film_in_r²SCAN": {"C_Q_MHz": 24.9, "η": 0.11}, "C_Q_MHz": {"r²SCAN": -31.8, "LAK": -32.1, "HSE06": -33.6}, "η": {"r²SCAN": 0.38, "LAK": 0.39, "HSE06": 0.36}}], "other_atoms_within_4_Å": {"columns": "the atom (and its neighbours), its distance from the defect in Å, C_Q in MHz in the perfect film in r²SCAN, the same here in r²SCAN, LAK and HSE06, and η here in r²SCAN", "rows": ["Zn 30 (4 O, was 5 O) 2.02 -24.9 21.7 22.0 22.3 0.82", "O 100 (GaZn3) 2.59 2.48 3.24 3.04 3.35 0.72", "Ga 5 (4 O) 2.70 7.3 26.4 26.4 27.2 0.47", "Zn 46 (4 O) 2.81 24.4 -22.9 -23.0 -24.0 0.83", "O 132 (GaZn3) 2.82 -3.34 -3.40 -3.28 -3.54 0.39", "Zn 37 (4 O) 2.99 -13.8 -11.0 -11.2 -11.4 0.91", "O 142 (GaZn3) 3.03 3.27 2.85 2.63 2.96 0.44", "O 124 (GaZn3) 3.05 2.18 1.88 1.71 1.99 0.83", "Ga 3 (4 O) 3.14 6.6 14.9 14.9 15.4 0.27", "O 73 (GaZn3) 3.21 2.87 3.88 3.68 4.01 0.45", "O 139 (GaZn2) 3.24 4.20 -3.82 -3.59 -3.99 0.91", "O 112 (GaZn3) 3.29 1.92 2.19 -2.10 2.28 0.99", "O 148 (GaZn3) 3.32 3.31 3.29 3.13 3.41 0.66", "O 101 (Zn4) 3.45 2.02 2.10 2.05 2.12 0.13", "Zn 51 (4 O) 3.63 41.9 41.0 41.5 41.6 0.70", "Zn 47 (4 O) 3.64 -14.0 -11.6 -11.8 -12.2 0.91", "O 145 (Zn4) 3.66 1.40 -1.46 -1.33 -1.53 0.66", "Zn 33 (4 O) 3.78 18.0 16.2 16.5 16.5 0.20", "Zn 21 (4 O) 3.78 -40.1 -34.8 -35.1 -36.8 0.78", "O 108 (Zn4) 3.85 2.52 2.48 2.41 2.49 0.85"]}, "run_times": ["r²SCAN ground state, with core levels and field gradients, in VASP, 2 runs (149 to 150 atoms): 431 to 452 s each on 16 vCPUs (AMD EPYC, Intel Xeon).", "LAK ground state, with core levels and field gradients, in VASP (149 atoms): 303 s on 16 vCPUs (AMD EPYC).", "HSE06 ground state, with core levels and field gradients, in VASP (149 atoms): 2,239 s on 16 vCPUs (Intel Xeon)."]}